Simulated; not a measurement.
{"formula": "BiScS3", "space_group": "P2_1/m", "property": "dielectric response", "method": {"name": "r²SCAN perturbation theory for the field, and r²SCAN+rVV10 finite displacements for the vibrations, at 0 K", "program": "dft", "known_error": "In our tests of r²SCAN on salts of Pb or Bi, without spin–orbit coupling, the static permittivity was typically 17% from the measured one and up to 68% (12 crystals), and no electronic permittivity under 10 was compared with a measurement."}, "notes": ["The indices and the reflectance, at normal incidence, hold well below the gap and above the vibrations, and the polarisability is by Clausius and Mossotti's relation. A single permittivity is a mean over directions, and the single index and the reflectance follow from the mean electronic permittivity. The principal indices are listed lowest first, and the birefringence is their spread.", "Tensors have x along a and y in the plane of a and b, and a Born tensor is that of the atom at its site's listed position, with a row for each direction of the field. An element's sites are numbered in the structure's order.", "The listed frequencies are harmonic, at Γ and transverse, with each degenerate set given once. Stability away from Γ wasn't calculated.", "The remaining notes are on the crystal's structure and ground state.", "Without spin–orbit coupling, the gap in r²SCAN+rVV10 of a compound of Pb, Bi or Po can be far wider than the real one, as it is in PbTe and Bi₂Te₃.", "With spin–orbit coupling a gap in r²SCAN+rVV10 is usually too narrow, so it needn't be nearer the real one than the gap without."], "caution": "Some of these results are doubtful; see the notes after them.", "values": {"static_permittivity": 28.5, "electronic_permittivity": 8.04, "ionic_permittivity": 20.4, "refractive_index": 2.84, "principal_refractive_indices": [2.538, 2.919, 3.027], "birefringence": 0.489, "reflectance_below_the_gap": 0.229, "electronic_polarisability_Å3_per_formula_unit": 21.0, "static_permittivity_tensor": [[15.1, 0, 8.3], [0, 26.6, 0], [8.3, 0, 43.7]], "electronic_permittivity_tensor": [[6.73, 0, 0.84], [0, 8.52, 0], [0.84, 0, 8.87]], "born_charges_e": [{"site": "Bi", "mean": 4.47, "tensor": [[2.15, 0, 0.96], [0, 4.92, 0], [1.03, 0, 6.35]]}, {"site": "Sc", "mean": 3.93, "tensor": [[4.43, 0, 0.3], [0, 4.44, 0], [0.03, 0, 2.93]]}, {"site": "S1", "mean": -2.83, "tensor": [[-2.83, 0, -1.21], [0, -2.58, 0], [-1.18, 0, -3.07]]}, {"site": "S2", "mean": -2.36, "tensor": [[-0.88, 0, -0.5], [0, -3.3, 0], [-0.34, 0, -2.91]]}, {"site": "S3", "mean": -3.22, "tensor": [[-2.88, 0, 0.45], [0, -3.48, 0], [0.46, 0, -3.3]]}], "infrared_active_frequencies_cm-1": [56, 75, 86, 181, 188, 190, 225, 247, 266, 278, 295, 349], "permittivity_that_each_adds": [1.48, 0.7, 9.52, 1.76, 3.45, 0.22, 0.03, 1.06, 1.47, 0.39, 0.02, 0.31], "other_optical_frequencies_cm-1": [41, 52, 102, 132, 136, 168, 188, 194, 231, 232, 251, 252, 277, 318, 324], "highest_polar_longitudinal_frequency_cm-1": 380}, "structure": {"cell": {"a": 6.365, "b": 3.831, "c": 10.6, "beta": 103.85}, "sites": [["Bi", "2e", 0.1316, 0.25, 0.1599], ["Sc", "2e", 0.2622, 0.25, 0.5174], ["S", "2e", 0.5184, 0.25, 0.3557], ["S", "2e", 0.7262, 0.25, 0.9698], ["S", "2e", 0.9536, 0.25, 0.6301]], "relaxed_in": "r²SCAN+rVV10", "starting_structure": "a calculated one from the Alexandria database"}, "ground_state": {"method": "r²SCAN+rVV10", "program": "dft", "energy_above_hull_meV_per_atom": 50, "magnetic_order": "none"}, "notes_on_the_results": {"notes": ["Of the 20.4 that the ions add to the mean permittivity, 9.52 comes from the vibration at 86 cm⁻¹ (kinetic energy 49% S, 37% Bi and 14% Sc), 3.45 from that at 188 cm⁻¹ (80% S and 15% Sc) and 1.76 from that at 181 cm⁻¹ (77% S and 21% Sc). The lowest vibration that adds 0.1 or more is at 56 cm⁻¹ (35% S, 34% Sc and 31% Bi), and adds 1.48. The polar vibrations' mean frequency, weighted by what each adds and taken over inverse squares, is 98 cm⁻¹.", "The lowest optical vibration's kinetic energy is 90% Bi, and the highest one's 55% S and 43% Sc.", "With so narrow a gap the electronic permittivity can be far off.", "The structure's symmetry forbids piezoelectricity."]}, "run_times": {"this_property": ["r²SCAN+rVV10 finite-difference Γ-point phonons with their ground state (10 atoms, 60 k-points): 48 s on 16 vCPUs (AMD EPYC).", "r²SCAN DFPT permittivity and Born charges with their ground state (10 atoms, 60 k-points, further k-points of its own for the field's response): 23 s on 16 vCPUs (AMD EPYC).", "Together these used 19 vCPU-minutes."]}}